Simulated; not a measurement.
{"formula": "SrMgAu2Zn2", "space_group": "P-3m1", "property": "Mössbauer parameters", "of": {"nucleus": "197Au"}, "method": {"name": "r²SCAN", "program": "dft", "known_error": "Those of linear gold(I) were 11 to 38% too small, and those of square-planar gold(III) up to 1.9 mm/s off, most of all where the measured one is near zero."}, "notes": ["Spin–orbit coupling is left out, which can move the gradients at and beside Au. In our tests it moved some heavy elements' by next to nothing, and Bi's in Bi₂Se₃ by over half.", "The line was fitted to shifts from −1.47 to +2.45 mm/s, so one outside that range may be further off."], "values": {"sites": {"Au": {"isomer_shift_mm_per_s": null, "quadrupole_splitting_mm_per_s": 2.09, "Vzz_1e21_V_per_m2": 19.7, "asymmetry": 0, "Vzz_axis": "along c (towards a neighbouring Zn)"}}}, "structure": {"cell": {"a": 4.485, "c": 7.256}, "sites": [["Sr", "1a", 0, 0, 0], ["Mg", "1b", 0, 0, 0.5], ["Au", "2d", "1/3", "2/3", 0.3045], ["Zn", "2d", "1/3", "2/3", 0.687]], "relaxed_in": "r²SCAN", "starting_structure": "a calculated one from the Alexandria database"}, "ground_state": {"method": "r²SCAN", "program": "dft", "energy_above_hull_meV_per_atom": 0, "magnetic_order": "none"}, "notes_on_the_results": {"notes": ["The parameters are for atoms at rest. Velocities are for the γ ray of 77.3 keV. The splitting has the sign of eQVzz, for the ground level's tabulated quadrupole moment Q of +547 mb (Stone, IAEA, INDC(NDS)-0833, 2021).", "At Au the isomer shift comes out as +5.37 mm/s.", "By Löwdin's projections in the DFT code, Au's d orbitals hold 9.77 electrons, and dxy + dx²−y² − (dxz + dyz)/2 − dz² is −0.02, with z along the axis of Vzz. These counts move charge from anions to cations, so they compare only between sites with like neighbours, and to about 0.03 electron. A positive imbalance makes Vzz more positive, but uneven p orbitals, which aren't counted, often outweigh it.", "The isomer shift is against a source in Pt, from the density at the nucleus by a straight line that is fitted to the measured shifts of 12 sites. It misses those by nearly a fifth of their range, so the shift isn't given as a value."]}, "run_times": {"this_property": ["r²SCAN single point with electric field gradients (6 atoms, 3,600 k-points): 2.1 min on 4 vCPUs (Intel Xeon).", "r²SCAN single point with electric field gradients on a coarser k-mesh as a check (6 atoms, 1,728 k-points): 15 s on 4 vCPUs (Intel Xeon).", "r²SCAN single point (6 atoms, 847 k-points): 21 s on 4 vCPUs (AMD EPYC).", "Together these used 11 vCPU-minutes."]}}